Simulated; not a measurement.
{"formula": "C14H14Cu2I2N4", "space_group": "P-1", "property": "refractive index and optical absorption", "method": {"name": "r²SCAN+rVV10 by independent particles, moved to HSE06's gap, without excitons, local fields, phonons or spin–orbit coupling", "program": "dft", "known_error": "In our tests on 54 crystals with direct gaps over 1.2 eV, it missed the refractive index measured below the gap by 3% on average, while Abbe numbers were about a quarter too high, and absorption near the edge was often only half the measured."}, "notes": ["Local fields would lower the index and the absorption most for light polarised perpendicular to its layers. In our tests on four layered semiconductors, that index less the one within the layers was 0.2 to 0.6 too high, so a large birefringence may be half the real one, and a small one many times too small or of the wrong sign. If p, d or f levels of I form a band edge, spin–orbit coupling mixes them, which can brighten a weak or forbidden transition, though not one that parity forbids, and can shrink the spread between polarisations.", "The onsets share the error of HSE06's gap. In our tests on 80 compounds of Cu or Ag, HSE06 missed the measured gap by 0.35 eV on average, and was usually too narrow.", "Coordinates of k are in the reciprocal axes of the conventional cell.", "The remaining notes are on the crystal's structure and ground state.", "r²SCAN binds monovalent Cu in halides too weakly against divalent Cu and the metal, by 0.3 to 0.5 eV for each Cu atom in our tests against measurement. So it makes the real CuCl, CuBr and CuI unstable, and halides with less Cu too stable.", "r²SCAN+rVV10 puts Cu's and Ag's filled d levels too high, so such a compound's gap is typically 0.6 to 1.1 eV too narrow, and can close."], "caution": "Some of these results are doubtful; see the notes after them.", "values": {"refractive_index_at_long_wavelengths": 1.98, "electronic_permittivity": 3.91, "refractive_index_at_589_nm": 2.13, "refractive_index_at_589_nm_by_polarisation": {"at 50° from c": 1.86, "at 57° from a": 2.14, "at 36° from b": 2.35}, "birefringence_at_long_wavelengths": 0.358, "birefringence_at_589_nm": 0.488, "abbe_number": null, "onset_of_direct_absorption_at_1_per_μm_eV": 2.48, "onset_above_band_gap_eV": 0.17, "onset_of_direct_absorption_at_10_per_μm_eV": 2.77, "direct_absorption_at_589_nm_per_μm": 0, "efficiency_of_an_ideal_solar_cell_0.5_μm_thick_by_direct_absorption_percent": 12.2}, "structure": {"cell": {"a": 7.659, "b": 8.025, "c": 8.108, "alpha": 117.74, "beta": 89.98, "gamma": 109.75}, "sites": [["Cu", "2i", 0.1635, 0.397, 0.3694], ["C", "2i", 0.0423, 0.0198, 0.9226], ["C", "2i", 0.1561, 0.0117, 0.3183], ["C", "2i", 0.3165, 0.0589, 0.6138], ["C", "2i", 0.3119, 0.1197, 0.4789], ["C", "2i", 0.3869, 0.6605, 0.2271], ["C", "2i", 0.4676, 0.1754, 0.7657], ["C", "2i", 0.4669, 0.283, 0.4939], ["N", "2i", 0.099, 0.1061, 0.2519], ["N", "2i", 0.3831, 0.611, 0.3651], ["H", "2i", 0.0881, 0.182, 0.9673], ["H", "2i", 0.0874, 0.8461, 0.2553], ["H", "2i", 0.1635, 0.9744, 0.8992], ["H", "2i", 0.204, 0.9239, 0.5989], ["H", "2i", 0.2656, 0.5695, 0.1119], ["H", "2i", 0.477, 0.1387, 0.8774], ["H", "2i", 0.4749, 0.3228, 0.3825], ["I", "2i", 0.1418, 0.5501, 0.7432]], "relaxed_in": "r²SCAN+rVV10", "starting_structure": "a measured one from the Crystallography Open Database"}, "ground_state": {"method": "r²SCAN+rVV10", "program": "dft", "energy_above_hull_meV_per_atom": 225, "magnetic_order": "none"}, "notes_on_the_results": {"notes": ["Every transition is moved up by 1.05 eV, which makes the least direct gap 2.41 eV, as in HSE06. The band gap in HSE06 is 2.31 eV, and without phonons nothing is absorbed between the two.", "The transition across r²SCAN+rVV10's least direct gap, at the zone-boundary point k = (0.5, 0, 0), is forbidden or nearly so: its Kane energy 2|p|²/m is under 0.01 eV. The first transition at that point whose mean Kane energy is 1 eV or more lies 2.85 eV higher.", "Some polarisation reaches 1 per μm at 2.44 eV, and at 2.72 eV all of them do, a spread of 0.28 eV. The first polarisation lies at 21° from a and the last at 28° from c, 84° apart.", "Up to 9 eV, the mean ε₂, smoothed, has 5 peaks, of which the lowest in energy and the most prominent are 2.0 at 2.9 eV, 2.3 at 3.6 eV, 2.9 at 5.6 eV and 3.9 at 6.8 eV.", "The mean index rises by 0.2780 from 656 to 486 nm, for an Abbe number of 4.1, which doesn't count, since the crystal absorbs at or near those wavelengths.", "Sunlight (AM1.5G) offers 8.7 mA/cm² above the band gap of 2.31 eV, of which a film 500 nm thick on a mirror, with no reflection at its front, absorbs 6.6 by direct transitions. With only the radiative loss of a perfect absorber with that gap, a film's efficiency would be 12.2%.", "Spin–orbit coupling, which is left out, narrows the least direct gap by 0.07 eV, and may move the onsets by as much."]}, "run_times": {"this_property": ["HSE06 single point with band energies (36 atoms, 48 k-points, bands at 6 k-points): 69 s on 32 vCPUs (AMD EPYC).", "r²SCAN+rVV10 single point with independent-particle optics, 2 runs (36 atoms, 48 k-points): 28 s (1 k-point for the optics, 45 empty bands) and 4.3 min (94 empty bands) on 16 vCPUs (AMD EPYC).", "Together these used 1.9 vCPU-hours."]}}